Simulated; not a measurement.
{"formula": "Sr2TaN3", "space_group": "C2/c", "property": "point defect", "of": {"defect": "Sr on Ta's site"}, "method": {"name": "r²SCAN supercell at one k-point, searched from several starting structures in PBEsol, corrected for its size, and set against HSE06's band edges", "program": "VASP 6.6.1, with our DFT code for the band edges and the permittivity, and pydefect 0.10.1 for the correction", "known_error": "This sort of defect wasn't checked systematically, but donors' levels deeper than 0.1 eV were 0.4 eV from measured ones on average, and anion vacancies' 0.6 eV; formation energies were 0.5 eV off for Schottky and Frenkel pairs, nearly all in halides, and a like calculation of neutral oxygen vacancies was 0.8 eV off."}, "notes": ["Charges from +3 to −3 were calculated, in a supercell of 72 atoms whose images lie 10.6 Å apart. There, at one mean-value k-point, away from Γ, VASP relaxed 30 defect structures with PBEsol, and then, with r²SCAN, the best at each charge that the defect held. A relaxation stops, often at its first step in the second functional, once it is predicted to gain under 4 meV more in the first or 8 meV in the second, and that gain is counted. One that runs out of steps may have up to 50 meV left. The size correction (after Kumagai and Oba) uses a static permittivity of 12.4 to 15.8 by axis.", "The remaining notes are on the crystal's structure and ground state.", "The gap in r²SCAN is typically 20 to 30% too narrow, by our tests."], "caution": "Some of these results are doubtful; see the notes after them.", "structure": {"cell": {"a": 6.014, "b": 11.276, "c": 12.593, "beta": 92.23}, "sites": [["Sr", "8f", 0.2309, 0.116, 0.4234], ["Sr", "8f", 0.2445, 0.2013, 0.8594], ["Ta", "8f", 0.2347, 0.4982, 0.3364], ["N", "4e", 0, 0.5822, 0.25], ["N", "4e", 0, 0.9999, 0.25], ["N", "8f", 0.1714, 0.3373, 0.3745], ["N", "8f", 0.2117, 0.0934, 0.0411]], "relaxed_in": "r²SCAN", "starting_structure": "a measured one from the Crystallography Open Database"}, "values": {"host_band_gap_eV": 3.51, "stable_charges": null, "transition_levels": [{"charges": "+3/+1", "above_valence_band_eV": null, "below_conduction_band_eV": null}, {"charges": "+1/0", "above_valence_band_eV": null, "below_conduction_band_eV": null}, {"charges": "0/-3", "above_valence_band_eV": 2.32, "below_conduction_band_eV": 1.19}], "formation_energy_with_fermi_level_at_valence_band_top_eV": {"+3": 0.1, "+2": 1.15, "+1": null, "0": 3.21, "-2": 7.9, "-3": 10.19}, "formation_energy_with_fermi_level_in_mid_gap_eV": 3.21, "growth_for_these_energies": {"favours_the_defect": "most", "chemical_potentials_from_elements_at_0_K_eV": {"Sr": -0.76, "Ta": -3.53}, "in_equilibrium_with": ["N₂ gas at 1000 K and 1 bar", "solid Sr₅TaN₅ (structure by analogy)"]}, "opposite_growth": {"chemical_potentials_from_elements_at_0_K_eV": {"Sr": -0.38, "Ta": -0.39}, "in_equilibrium_with": ["solid TaN from the Materials Project"], "adds_to_formation_energy_eV": 2.77}, "unpaired_electrons": {"+3": 0, "+1": 0, "0": 1, "-3": 0}, "capture_of_a_carrier": {"charge_before": -3, "captures": "hole", "zero_phonon_line_eV": 2.29, "relaxation_energy_eV": 0.55, "mean_phonon_energy_meV": 40, "huang_rhys_factor": 13.6, "classical_barrier_to_nonradiative_capture_eV": 1.37, "emission_peak_if_radiative_eV": 1.74, "emission_width_at_300_K_eV": 0.43}}, "ground_state": {"method": "r²SCAN", "program": "our DFT code", "energy_above_hull_meV_per_atom": 0, "magnetic_order": "none"}, "notes_on_the_results": {"notes": ["Aligned by the mean electrostatic potential, HSE06's valence-band top lies 0.46 eV below r²SCAN's, and its conduction-band bottom 0.17 eV above r²SCAN's, whose gap is 2.88 eV with the supercell's settings. These values leave out spin–orbit coupling, which hardly changes the ground state's gap. Unless it is said below, a deep level stays put while those edges move, so its depth changes by that edge's shift.", "The level (0/−3) takes more than one electron at once (negative U), and there the charge −1 lies 1.22 eV higher and −2 lies 0.04 eV higher.", "At a charge of −3, it has 4 N at 2.35 to 2.42 Å, where Ta had 4 N at 1.90 to 1.99 Å. At a charge of 0, with one unpaired electron and 78% of the atoms' spin on two N, it has 5 N at 2.37 to 2.85 Å, where Ta had 4 N at 1.90 to 1.99 Å, and lies 0.6 Å off the site, and one N atom has moved 3.0 Å off its site, and two N have formed a bond of 1.28 Å. At a charge of +3, it has 5 N at 2.40 to 2.73 Å, where Ta had 4 N at 1.90 to 1.99 Å, and lies 0.6 Å off the site, and 2 N atoms have moved 2.1 to 2.4 Å off their sites, and two N have formed a bond of 1.33 Å.", "At a charge of −3 the defect can capture a hole from the valence-band top, which frees 2.29 eV. The atoms then move, by 3.4 amu^½ Å in mass-weighted distance, and give 0.55 eV to phonons, so the emission peaks at 1.74 eV. Of that relaxation, 0.20 eV is the correction for the cell's size, mostly for the ions' polarisation beyond it. The motion and its forces are only those within the cell. By the forces that set off that motion, the phonons' mean energy is 40 meV, and so the Huang–Rhys factor is 14. That makes the band 0.35 eV wide at half its height in the cold, and 0.43 eV at 300 K. The two states' parabolas cross 1.4 eV up, which is the classical barrier to capture without light. Any error in HSE06's gap passes into these energies. This capture is at the level (−2/−3), 2.29 eV above the valence-band top and 1.23 eV below the conduction-band bottom. That isn't among the levels above, since the state at a charge of −2 misses being stable by 0.04 eV where it comes nearest. In that state, with one unpaired electron and 82% of the atoms' spin on two N, it has 4 N at 2.28 to 2.43 Å, where Ta had 4 N at 1.90 to 1.99 Å, and lies 0.3 Å off the site. Stiff modes rule the phonons' mean energy, so the Huang–Rhys factor is a lower bound. In our tests in GaN, this method's emission peaks were 0.15 to 0.9 eV too low.", "The closed shell at a charge of +1 came out unstable beside a stable open one, from whose structure it wasn't started. So a lower form or spin of it may have been missed, and its energy and levels aren't settled.", "These numbers aren't settled, and are only for information. The charges that came out stable are +3, 0 and −3. With the Fermi level at the valence-band top, the formation energy came out at 2.67 eV at a charge of +1. Counted from the valence-band top, the runs put the level (+3/0) at 1.04 eV.", "With the Fermi level at the valence-band top, the formation energy is 6.76 eV at a charge of −1. By these runs that charge is never stable.", "N₂ is taken as no richer than at 1000 K and 1 bar, and all else is at 0 K. With the Fermi level less than 0.12 eV below the conduction-band bottom its energy is below zero, so it would form until it had pushed the Fermi level back.", "Its structure at a charge of +1 isn't described here, and may differ by bonds that are broken or made. This Sr has no valence electron left to give once the defect's charge is −3, so at +3 the further holes are on the host's atoms. Only the nearest neighbours are listed, so longer bonds may be left out. HSE06 often makes so wide a gap too narrow, by a few tenths of an eV or, in the widest, by over 2 eV, so levels may lie further from one edge or both than is given, and one just inside the true gap may be missed. The edges' error also passes into the formation energies of charged states, and of those with a shallow or localised carrier.", "The remaining notes are on the crystal's structure and ground state.", "An estimate puts this formula's other structure higher. It rests on a stored DFT result in our DFT code's r²SCAN+rVV10, shifted by a fit to the scale of our DFT code's r²SCAN. Only the shift depends on a structure that a learned potential relaxed."]}, "run_times": {"this_property": ["Our DFT code, r²SCAN single point (24 atoms, 24 k-points): 18 s on 4 vCPUs (AMD EPYC).", "Our DFT code, HSE06 single point with band energies (24 atoms, 24 k-points, bands at 6 k-points): 3.8 min on 16 vCPUs (AMD EPYC).", "Our DFT code, r²SCAN single point with band energies (24 atoms, 50 k-points, bands at 4 k-points): 10 s on 16 vCPUs (AMD EPYC).", "Our DFT code, r²SCAN DFPT Γ-point phonons, permittivity and Born charges with their ground state (24 atoms, 40 k-points, further k-points of its own for the field's response): 67 s on 16 vCPUs (AMD EPYC).", "pydefect, finite-size charge corrections, 35 runs: 2 to 4 s each on 4 vCPUs, summing to 83 s.", "Its runs, timed or not, include those on the perfect crystal, and any on an element, but not those behind its hull of competing phases."]}}